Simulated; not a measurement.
{"title": "Dissociative adsorption, on bare Au(111): TiCl₄ dissociates at its bond to Cl", "sort": "dissociative adsorption", "process": "Steps of this sort occur in chemical vapour and atomic layer deposition. These molecules and this surface are one of many combinations that were calculated for comparison, and need not be a working process.", "equation": "TiCl₄ → TiCl₃* + Cl*", "notation": "A star marks what is bound to the surface.", "surface": "bare Au(111)", "molecules": ["TiCl₄, titanium tetrachloride"], "series": [{"series": "on several surfaces: TiCl₄ dissociates at its bond to Cl", "what_changes": "the surface", "here": "bare Au(111)"}, {"series": "on bare Au(111): TiL₄ dissociates at its bond to L", "what_changes": "the ligand L", "here": "Cl"}], "method": {"slab": "The slab was cut from the bulk crystal, with 4 atomic layers. The lowest 2 are held at the bulk's places. The cell has r²SCAN+rVV10's own lattice constants. The slab lacks the real face's herringbone reconstruction. For this record DFT relaxed all but the 32 held atoms of the slab's 64 (Au₆₄), in a periodic cell of 11.60 by 11.60 Å at 120° (1.16 nm²) that is 27.5 Å high.", "dft": "Plane-wave PAW DFT in our DFT code, with a cutoff of 510 eV (around which the plane waves fade out), a 4×4 mesh of k-points shifted from Γ by 0.5 and 0.5 of a step, Gaussian smearing of 0.2 eV and a dipole correction. Each gas is one molecule in a box, at the same cutoff. Structures were converged on r²SCAN+rVV10's own forces, to 0.03 eV/Å unless a doubt says otherwise, by our optimiser, in which a learned potential only chooses the next point. Each energy is then a single point with a search for lower electronic states, magnetic ones included. The values in rev-vdW-DF2 and RPBE are such single points on r²SCAN+rVV10's structures, and not those methods' own minima or saddles. RPBE has no dispersion term, so can put a state that dispersion binds, as it does a large adsorbed molecule, far too high.", "search": "Paths were searched with the potential PET-MAD (PET-MAD-S 1.6, learned from r²SCAN without spin), with D3(BJ) added. From 6 choices of reacting atoms it relaxed 224 poses with the bonds half made, tried to climb from 32 of them to saddles, and drove the bonds from 20 other starts, and found 39 paths, repeats included. The choices were of these sorts: over one Au atom; with the molecule's Ti brought to an Au atom bonded to nine Au, and its Cl to an Au atom bonded to nine Au; with only the ligand brought to an Au atom bonded to nine Au. A second learned potential made 166 further searches for saddles and relaxed 200 poses of the adsorbed gas. The path that is given began as the second potential's proposal. 10 of the lowest paths were then tried in DFT. The record gives one that runs downhill from the gas if there is one, and otherwise the lowest, preferring those without side reactions. Each saddle has a negative curvature in DFT, and was followed down on both sides. A lower path, or another reaction altogether, may exist. Any barrier between the gas and the path's start wasn't searched for in DFT.", "zero_point_terms": "They are harmonic, from the vibrations of 7 atoms at and around the reacting bonds, with all the others held. Each is for r²SCAN+rVV10's own states, and needn't suit a method whose value is between others.", "warnings": "The optimiser's points go through the program's interface for dynamics, which can warn of a trajectory's energy whenever the search jumps to an unrelated structure. A real change of electronic state at a given structure shows against its single point, and is then listed as a doubt."}, "known_errors": ["This sort of step missed our check against measurements. Against 10 barriers from the gas to the dissociation of H₂, CH₄ and NH₃ on elemental metals, derived from experiments, r²SCAN+rVV10 was off by 0.34 eV on average (55% of their mean size), and too low in 9. Of 24 differences over 0.3 eV between those cases, r²SCAN+rVV10 had the right sign in 24, and was off by 0.26 eV (35%) on average. Most of the references are for a rigid face, where ours relaxes. That of H₂ on Ru is on the way in from the gas, where ours is a later saddle. No precursor was checked.", "In 97 random steps of this kind, searched with one potential, a second search with twice the tries found a path more than 0.1 eV lower, or one with no barrier, in 16, where barriers averaged 0.9 eV. Three slower ones hadn't ended, and neither search can find a mechanism that wasn't among its routes.", "On our structures, mostly of non-metals, VASP's single points repeated 133 of r²SCAN+rVV10's barriers to 0.008 eV on average (1% of their mean size), and 159 reaction energies to 0.012 eV (1%). A finer k-mesh moved such values by under 0.01 eV on average (under 1%), and by 0.17 eV at most.", "Energies are electronic ones, extrapolated to no smearing, with no zero-point, thermal or entropy terms and no spin–orbit coupling. They hold for this slab and coverage, and the slab's size wasn't varied for this case."], "reacting_bonds": {"site_and_mechanism": "with the molecule's Ti brought to an Au atom bonded to nine Au, and its Cl to an Au atom bonded to nine Au", "bonds_to_break": ["Ti65–Cl66"], "pairs_that_the_search_drew_together": ["Ti65–Au64", "Cl66–Au63"]}, "outcome": "One saddle was found on the path.", "values": [{"quantity": "barrier", "definition": "The energy of the saddle less that of the adsorbed complex. The path itself starts 0.26 eV above the latter, and no barrier between those two was calculated.", "eV": {"r²SCAN+rVV10": 0.52, "rev-vdW-DF2": 0.7, "RPBE": 1.25}, "agreement": "The slab's 2 methods with dispersion span 0.18 eV, or 35% of r²SCAN+rVV10's value.", "zero_point_term_to_add_eV": {"r²SCAN+rVV10": -0.01}}, {"quantity": "saddle's energy from the gas", "definition": "The energy of the saddle less that of the reactants apart. It's negative where the saddle lies below the gas's level.", "eV": {"r²SCAN+rVV10": -0.16, "rev-vdW-DF2": 0.23, "RPBE": 1.7}, "agreement": "The slab's 2 methods with dispersion disagree on the sign, and span 0.39 eV, or 244% of r²SCAN+rVV10's value. RPBE, without dispersion, has the opposite sign to r²SCAN+rVV10.", "zero_point_term_to_add_eV": {"r²SCAN+rVV10": -0.01}}, {"quantity": "reverse barrier", "definition": "The energy of the saddle less that of the path's end.", "eV": {"r²SCAN+rVV10": 0.13, "rev-vdW-DF2": 0.13, "RPBE": 0.12}, "agreement": "The slab's 2 methods with dispersion span 0.00 eV, or 0% of r²SCAN+rVV10's value.", "zero_point_term_to_add_eV": {"r²SCAN+rVV10": 0.0}}, {"quantity": "largest rise", "definition": "Each method's own largest rise from one state to a later one, between the reactants and the products, among the states that it calculated. In r²SCAN+rVV10 it's from the adsorbed complex to the saddle.", "eV": {"r²SCAN+rVV10": 0.52, "rev-vdW-DF2": 0.7, "RPBE": 1.7}, "agreement": "The slab's 2 methods with dispersion span 0.18 eV, or 35% of r²SCAN+rVV10's value.", "zero_point_term_to_add_eV": {"r²SCAN+rVV10": -0.01}}, {"quantity": "adsorption energy", "definition": "The energy of the adsorbed complex less that of the reactants apart. It's negative where the gas binds, before it reacts. Only places near the reacting sites were searched.", "eV": {"r²SCAN+rVV10": -0.68, "rev-vdW-DF2": -0.47, "RPBE": 0.45}, "agreement": "The slab's 2 methods with dispersion agree on the sign, and span 0.21 eV, or 31% of r²SCAN+rVV10's value. RPBE, without dispersion, has the opposite sign to r²SCAN+rVV10.", "zero_point_term_to_add_eV": {"r²SCAN+rVV10": 0.0}}, {"quantity": "reaction energy", "definition": "The energy of the path's end less that of the reactants apart. It's negative where the step releases energy. The product is the minimum in which this path ends, and may not be the lowest.", "eV": {"r²SCAN+rVV10": -0.28, "rev-vdW-DF2": 0.1, "RPBE": 1.58}, "agreement": "The slab's 2 methods with dispersion disagree on the sign, and span 0.38 eV, or 136% of r²SCAN+rVV10's value. RPBE, without dispersion, has the opposite sign to r²SCAN+rVV10.", "zero_point_term_to_add_eV": {"r²SCAN+rVV10": -0.01}}], "rate_constants": {"about": "log₁₀ of rates in s⁻¹ over one saddle at one site, by harmonic transition-state theory. Each takes its method's energies, and r²SCAN+rVV10's quantum vibrations of the atoms that the zero-point terms cover, with those under 50 cm⁻¹ raised to that. The spread is that of the methods with dispersion. It isn't the whole error, since tunnelling, other paths, anharmonic motion and the other atoms' entropy are left out. None is given where a barrier is too low for the theory, or from a molecule that the method binds by under 3kT. They haven't been checked against measurements, and aren't rates of growth or etching.", "tables": [{"of": "From the gas over the saddle. It's for a free site and an ideal gas at 1 Torr, and holds while adsorbed molecules mostly desorb again. None is given where they would mostly fill the site.", "rates": [{"celsius": 100, "log10_per_second": {"r²SCAN+rVV10": 2.6, "rev-vdW-DF2": -2.5, "RPBE": -22.4}, "spread_in_decades": 5.1}, {"celsius": 200, "log10_per_second": {"r²SCAN+rVV10": 2.4, "rev-vdW-DF2": -1.7, "RPBE": -17.4}, "spread_in_decades": 4.1}, {"celsius": 300, "log10_per_second": {"r²SCAN+rVV10": 2.2, "rev-vdW-DF2": -1.1, "RPBE": -14.0}, "spread_in_decades": 3.3}, {"celsius": 400, "log10_per_second": {"r²SCAN+rVV10": 2.2, "rev-vdW-DF2": -0.7, "RPBE": -11.7}, "spread_in_decades": 2.9}]}, {"of": "From the adsorbed complex over the saddle. The molecule can desorb instead, so this doesn't rank gases by how readily they react.", "rates": [{"celsius": 100, "log10_per_second": {"r²SCAN+rVV10": 5.1, "rev-vdW-DF2": 2.7, "RPBE": null}, "spread_in_decades": 2.4}, {"celsius": 200, "log10_per_second": {"r²SCAN+rVV10": 6.6, "rev-vdW-DF2": 4.7, "RPBE": null}, "spread_in_decades": 1.9}, {"celsius": 300, "log10_per_second": {"r²SCAN+rVV10": 7.6, "rev-vdW-DF2": 6.0, "RPBE": null}, "spread_in_decades": 1.6}, {"celsius": 400, "log10_per_second": {"r²SCAN+rVV10": 8.2, "rev-vdW-DF2": 6.9, "RPBE": null}, "spread_in_decades": 1.3}]}, {"of": "Backwards from the path's end over the saddle.", "rates": [{"celsius": 100, "log10_per_second": {"r²SCAN+rVV10": 10.3, "rev-vdW-DF2": 10.3, "RPBE": 10.4}, "spread_in_decades": 0.0}, {"celsius": 200, "log10_per_second": {"r²SCAN+rVV10": 10.7, "rev-vdW-DF2": 10.6, "RPBE": 10.7}, "spread_in_decades": 0.1}, {"celsius": 300, "log10_per_second": {"r²SCAN+rVV10": 10.9, "rev-vdW-DF2": 10.9, "RPBE": 11.0}, "spread_in_decades": 0.0}, {"celsius": 400, "log10_per_second": {"r²SCAN+rVV10": 11.1, "rev-vdW-DF2": 11.1, "RPBE": 11.1}, "spread_in_decades": 0.0}]}]}, "notes": ["A separate search over sites and conformers found no product of this equation alone that lies more than 0.05 eV below this path's."], "states": {"about": "All of these are r²SCAN+rVV10's, unless a key names another method. An atom's number is its place in the cell, and a bonded neighbour is any atom within about 1.3 times the sum of the covalent radii, which at a saddle can be a mere contact. Energies count from the surface before the step, with any arriving gas far away. An imaginary wavenumber is from DFT's curvature along a direction that the optimiser's model gave, so its size is a lower limit. Where a molecule has no bound empty level, its LUMO is a state of its box. A d band's centre is taken from 10 eV below the Fermi level to 5 eV above. The dipole is the whole cell's, and is positive where its positive end is on top.", "in_order": [{"state": "the surface before the step", "is": "a minimum", "bonded_neighbours_Å": {"Au63": "9 Au at 2.90 to 2.92", "Au64": "9 Au at 2.90 to 2.92"}, "bader_charges_e": {"Au63": -0.03, "Au64": -0.03}, "work_function_eV": 5.26, "d_band_centres_from_the_fermi_level_eV": {"Au63": -3.68, "Au64": -3.67}, "dipole_e_Å": -0.01}, {"state": "the arriving gas", "is": "a molecule of TiCl₄", "lengths_Å": {"Ti65–Cl66": 2.17}, "bonded_neighbours_Å": {"Ti65": "Cl69 2.17, Cl67 2.17, Cl68 2.17, Cl66 2.17", "Cl66": "Ti65 2.17"}, "bader_charges_e": {"Ti65": 2.03, "Cl66": -0.51}, "homo_lumo_gap_eV": {"r²SCAN+rVV10": 4.07}}, {"state": "the adsorbed complex", "is": "a minimum off the path, the lowest that was found with the gas whole, which may lie at another site", "energy_eV": -0.68, "lengths_Å": {"Ti65–Cl66": 2.19, "Cl66–Au63": 3.13, "Cl68–Au52": 3.13}, "bonded_neighbours_Å": {"Au52": "9 Au at 2.90 to 2.91", "Au63": "9 Au at 2.90 to 2.91", "Ti65": "Cl69 2.17, Cl66 2.19, Cl67 2.19, Cl68 2.19", "Cl66": "Ti65 2.19", "Cl68": "Ti65 2.19"}, "bader_charges_e": {"Au52": -0.01, "Au63": -0.01, "Ti65": 2.01, "Cl66": -0.52, "Cl68": -0.52, "sum over the atoms from the gas": -0.06}, "work_function_eV": 5.07, "dipole_e_Å": 0.12}, {"state": "the path's start", "is": "a minimum", "energy_eV": -0.42, "lengths_Å": {"Ti65–Cl66": 2.35, "Ti65–Au64": 2.66, "Cl66–Au63": 3.4}, "other_bonds_since_the_reactants": "Au59–Cl66 and Au61–Cl67 formed"}, {"state": "the saddle", "is": "a saddle", "energy_eV": -0.16, "lengths_Å": {"Ti65–Cl66": 3.25, "Ti65–Au64": 2.56, "Cl66–Au63": 2.61}, "imaginary_wavenumber_per_cm": 81, "bonded_neighbours_Å": {"Au63": "Cl66 2.61, 8 Au at 2.80 to 3.11", "Au64": "Ti65 2.56, 9 Au at 2.87 to 3.02", "Ti65": "Cl68 2.18, Cl69 2.20, Cl67 2.20, Au64 2.56", "Cl66": "Au59 2.60, Au63 2.61"}, "bader_charges_e": {"Au63": 0.08, "Au64": -0.33, "Ti65": 1.92, "Cl66": -0.47, "sum over the atoms from the gas": -0.1}, "work_function_eV": 5.5, "dipole_e_Å": -0.16, "other_bonds_since_the_reactants": "Au59–Cl66 formed"}, {"state": "the path's end", "is": "a minimum", "energy_eV": -0.28, "lengths_Å": {"Ti65–Cl66": 5.05, "Ti65–Au64": 2.89, "Cl66–Au63": 2.64}, "bonded_neighbours_Å": {"Au63": "Cl66 2.64, Au35 2.80, Au51 2.80, Au52 2.81, Au47 2.92, Au46 2.93, Au62 2.93, Au64 2.96", "Au64": "9 Au at 2.86 to 2.96, Ti65 2.89", "Ti65": "Cl67 2.19, Cl69 2.19, Cl68 2.20, Au61 2.75, Au64 2.89, Au49 2.89", "Cl66": "Au59 2.62, Au63 2.64, Au58 2.65"}, "bader_charges_e": {"Au63": 0.08, "Au64": -0.14, "Ti65": 1.91, "Cl66": -0.42, "sum over the atoms from the gas": -0.06}, "work_function_eV": 5.57, "dipole_e_Å": -0.19, "other_bonds_since_the_reactants": "Au49–Ti65, Au58–Cl66, Au59–Cl66 and Au61–Ti65 formed"}]}, "structures": {"about": "Positions in Å of the reacting groups and the atoms that hold them, with the vacuum along +z. The slab is periodic in its plane, so two bonded atoms may be printed a cell apart. The minima and saddles are r²SCAN+rVV10's.", "the path's start": "Au49 0.04 6.71 13.08; Au58 -1.45 -0.86 13.09; Au59 -2.95 1.63 13.08; Au61 -2.98 6.75 13.07; Au63 0.03 1.66 13.08; Au64 -1.43 4.20 13.16; Ti65 -2.27 4.23 15.69; Cl66 -2.23 1.88 15.61; Cl67 -2.23 6.58 15.60; Cl68 -0.74 4.24 17.27; Cl69 -4.48 4.23 16.05", "the saddle": "Au49 0.02 6.74 13.11; Au58 -1.46 -0.93 13.06; Au59 -3.06 1.73 13.09; Au61 -2.94 6.76 13.10; Au63 0.13 1.74 13.10; Au64 -1.45 4.28 13.11; Ti65 -1.94 4.44 15.63; Cl66 -1.48 1.26 15.09; Cl67 -2.25 6.58 16.04; Cl68 -0.08 3.99 16.68; Cl69 -3.80 3.52 16.35", "the path's end": "Au49 -0.02 6.70 13.17; Au58 -1.46 -1.00 13.09; Au59 -3.06 1.77 13.10; Au61 -2.90 6.72 13.16; Au63 0.14 1.76 13.08; Au64 -1.47 4.24 13.09; Ti65 -1.61 5.89 15.45; Cl66 -1.47 0.87 14.97; Cl67 -1.40 7.89 16.33; Cl68 0.04 4.67 16.22; Cl69 -3.44 5.00 16.27"}, "run_times": ["search for the step's paths with the learned potential PET-MAD and D3(BJ) (69 atoms): 2,292 s on 16 vCPUs (AMD EPYC).", "first guesses at the step's saddles with the learned potential PET-MAD and D3(BJ) (69 atoms): 232 s on 16 vCPUs (AMD EPYC).", "searches for saddles and their ends with a learned potential, and not DFT, 3 runs (69 atoms): 7 to 58 s each on one shared H100.", "turning groups about their bonds, with no energies: 2 s on 4 vCPUs (Intel Xeon).", "relaxations with a learned potential, and not DFT, 2 runs (69 atoms): 12 to 50 s each on one shared H100.", "checks of the proposed structures with the learned potential PET-MAD and D3(BJ), 2 runs (69 atoms): 11 to 205 s each on 8 vCPUs (AMD EPYC, Intel Xeon).", "r²SCAN+rVV10 relaxation in our DFT code, with the learned potential PET-MAD choosing the steps, 9 runs (64 to 69 atoms): 79 to 1,151 s each on 32 vCPUs (AMD EPYC, Intel Xeon).", "r²SCAN+rVV10 single point in our DFT code, with a search for lower electronic states, 12 runs (64 to 69 atoms): 384 to 1,863 s each on 32 vCPUs (AMD EPYC, Intel Xeon).", "r²SCAN+rVV10 relaxation of a molecule in our DFT code, with the learned potential PET-MAD choosing the steps (5 atoms): 15 s on 8 vCPUs (AMD EPYC).", "r²SCAN+rVV10 single point of a molecule in our DFT code, with a search for lower electronic states (5 atoms): 28 s on 8 vCPUs (AMD EPYC).", "r²SCAN+rVV10 search for saddles and their ends in our DFT code, with the learned potential PET-MAD choosing the steps (69 atoms): 9,189 s on 32 vCPUs (Intel Xeon).", "search for the lowest product with the learned potential PET-MAD and D3(BJ) (69 atoms): 329 s on 16 vCPUs (AMD EPYC).", "rev-vdW-DF2 single point of a molecule in our DFT code, with a search for lower electronic states (5 atoms): 15 s on 8 vCPUs (AMD EPYC).", "RPBE single point of a molecule in our DFT code, with a search for lower electronic states (5 atoms): 8 s on 8 vCPUs (AMD EPYC).", "rev-vdW-DF2 single point in our DFT code, with a search for lower electronic states (64 atoms): 751 s on 32 vCPUs (Intel Xeon).", "RPBE single point in our DFT code, with a search for lower electronic states (64 atoms): 908 s on 32 vCPUs (Intel Xeon).", "rev-vdW-DF2 single points on 3 structures in our DFT code, with a search for lower electronic states (69 atoms): 2,404 s on 32 vCPUs (Intel Xeon).", "RPBE single points on 3 structures in our DFT code, with a search for lower electronic states (69 atoms): 1,730 s on 32 vCPUs (Intel Xeon).", "r²SCAN+rVV10 force constants by finite differences in our DFT code, 4 runs (64 to 69 atoms): 447 to 2,464 s each on 32 vCPUs (AMD EPYC, Intel Xeon).", "r²SCAN+rVV10 force constants by finite differences in our DFT code (5 atoms): 82 s on 8 vCPUs (AMD EPYC)."]}